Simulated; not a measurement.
{"formula": "K3NaSn3Se8", "space_group": "P4/nbm", "property": "relaxed structure and ground state", "method": {"name": "r²SCAN+D4", "program": "dft", "in_general": "The crystal is relaxed with density functional theory in a plane-wave PAW code, using r²SCAN+D4, with spin. That is r²SCAN, a meta-GGA functional, with the D4 correction for dispersion forces. DFT starts from a learned potential's guess (PET-MAD or PET-OMat) where that lies near the starting structure, and from the starting structure too where the guess goes far. A few collinear magnetic orders are tried wherever a moment survives, and the relaxation keeps the starting symmetry unless such an order lowers it. All this is at 0 K, for perfectly ordered crystals, without zero-point energy, spin–orbit coupling or a Hubbard U. D4 adds an attraction between pairs of atoms, whose strength goes by their elements, their numbers of neighbours and their estimated charges, and a term for triples. For many elements the pairs' strength can change abruptly with the number of neighbours, which put steps of up to 40 meV per atom in the energies of their measured crystals as we scaled the cells. Such steps turned up with Be, Na, Mg, K, Ca, Cr, Mn, Fe, Co, Ni, Rb, Sr, Tc, Ru, Pd, In, Sn, Cs, Ba, Eu, Re, Os, Tl and Pb, though seldom with some of them. Smaller ones, of up to about 7 meV per atom, also turned up with some of the other elements, most often Mo and W."}, "notes": ["The dispersion term of r²SCAN+D4 can change abruptly with an atom's number of neighbours. As we scaled measured crystals' cells, this put steps of up to 18 meV per atom in the energies of some with Na, and of up to 12 meV per atom in the energies of some with K, and of up to 7 meV per atom in the energies of some with Sn. We didn't check this crystal or its elements' references for such a step. One could make its cell and energy wrong."], "values": {"volume_Å3_per_atom": 30.45, "density_g_per_cm3": 4.1, "formation_energy_eV_per_atom": -0.914, "band_gap_eV": 1.89, "least_direct_gap_eV": 1.89, "magnetic_order": "none"}, "structure": {"origin_choice": 2, "cell": {"a": 8.153, "c": 13.742}, "sites": [["K", "2a", 0.25, 0.25, 0], ["K", "4g", 0.25, 0.25, 0.2752], ["Na", "2c", 0.75, 0.25, 0], ["Sn", "2d", 0.75, 0.25, 0.5], ["Sn", "4h", 0.75, 0.25, 0.2447], ["Se", "8m", 0.0684, 0.9316, 0.1455], ["Se", "8m", 0.0849, 0.9151, 0.6231]], "relaxed_in": "r²SCAN+D4", "starting_structure": "a measured one from the Crystallography Open Database", "before_relaxation": {"space_group": "P4/nbm", "origin_choice": 2, "cell": {"a": 8.121, "c": 13.672}, "sites": [["K", "2a", 0.25, 0.25, 0], ["K", "4g", 0.25, 0.25, 0.2773], ["Na", "2c", 0.75, 0.25, 0], ["Sn", "2d", 0.75, 0.25, 0.5], ["Sn", "4h", 0.75, 0.25, 0.2458], ["Se", "8m", 0.0689, 0.9311, 0.1473], ["Se", "8m", 0.0858, 0.9142, 0.622]]}}, "measured": ["Measured at an unlisted temperature: a = 8.121 Å and c = 13.672 Å (Chen et al., Acta Crystallographica C, 2000; COD 2011406). The relaxed volume is 1.3% larger. In the measured cell, the relaxed fractional coordinates put every atom within 0.03 Å of its measured place."], "notes_on_the_results": {"notes": ["Relaxed K₃NaSn₃Se₈: space group P4/nbm, 30 atoms in the primitive cell, 30.45 Å³ per atom, 4.10 g/cm³", "Neighbours: K1 has 8 Se at 3.60 Å. K2 has 8 Se (4 at 3.35 and 4 at 3.48 Å). Na has 4 Se at 2.90 Å [NaSe₄ tetrahedron, angles 93 to 118°]. Sn1 and Sn2 have 4 Se at 2.50 to 2.63 Å [SnSe₄ tetrahedron, angles 93 to 116°]. Se1 has 1 Sn at 2.50 Å, 1 Na at 2.90 Å and 4 K (2 at 3.48 and 2 at 3.60 Å). Se2 has 2 Sn at 2.55 and 2.63 Å (85° apart) and 2 K at 3.35 Å. The shortest Na–Sn distance is 3.36 Å, Sn–Sn 3.51 Å and K–K 3.78 Å.", "Formation energy: −0.914 eV per atom, from bcc K (space group Im-3m), bcc Na (space group Im-3m), grey Sn (space group Fd-3m) and trigonal Se (space group P3_121).", "Magnetism: no moments survive from a start with parallel spins.", "Band gap (r²SCAN+D4): 1.89 eV, direct, at Γ."]}, "run_times": {"this_calculation": ["The learned potential PET-MAD, first guess at the structure, which DFT may not use (30 atoms): 18 s on 4 vCPUs (AMD EPYC).", "r²SCAN+D4 single point, 2 runs (30 atoms): 17 s (18 k-points, spin-polarised) and 21 s (75 k-points) on 16 vCPUs (Intel Xeon).", "r²SCAN+D4 relaxation (30 atoms, 18 k-points, 6 steps): 62 s on 16 vCPUs (Intel Xeon).", "r²SCAN+D4 single point with band energies, 2 runs (30 atoms, 18 k-points): 31 s (bands at 28 k-points) and 44 s (bands at 46 k-points) on 16 vCPUs (Intel Xeon).", "Together these used 48 vCPU-minutes."]}}